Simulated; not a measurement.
{"formula": "La6PS5", "space_group": "C2/m", "property": "surface energy and work function", "of": {"face": "(1 3 1)", "termination": "La6PS5, with La6PS5 at 2.95 Å beneath it as cut"}, "method": {"name": "r²SCAN+rVV10 on a slab", "program": "dft", "known_error": "In our r²SCAN tests, work functions were 0.2 eV too low on average and up to 0.7 (37 faces of 16 crystals), and five elements' mean surface energies within 21% of measurement; compounds' are untested."}, "notes": ["The surface stress is rough: in our test on one face of a metal, it went from 0.8 to 1.9 N/m with the mesh and the thickness.", "The cut breaks 9.6 La–S (2.95 to 2.97 Å) and 1.9 La–P (2.92 Å) bonds per nm², for the two new faces together.", "The slab is bare and stoichiometric. A learned potential (PET-OMat) chose its cut and starting positions, from which r²SCAN+rVV10 relaxed it. A reconstruction may have been missed, and no other thickness was tried."], "values": {"surface_energy_J_per_m2": 0.84, "work_function_eV": 2.16, "tensile_surface_stress_averaged_over_directions_N_per_m": 1.2, "outer_atoms_move_out_from_slab_middle_A": {"La": -0.14, "S": 0.08, "P": 0.07}}, "structure": {"cell": {"a": 7.223, "b": 12.511, "c": 7.223, "beta": 109.47}, "sites": [["La", "4i", 0.2483, 0, 0.7524], ["La", "8j", 0.248, 0.1651, 0.2479], ["P", "2a", 0, 0, 0], ["S", "2d", 0, 0.5, 0.5], ["S", "4g", 0, 0.3331, 0], ["S", "4h", 0, 0.1668, 0.5]], "relaxed_in": "r²SCAN+rVV10", "starting_structure": "a calculated one from the Alexandria database", "slab": {"atoms": 48, "thickness_A": 11.8, "surface_cell": {"a": 9.33, "b": 11.79, "gamma": 108.4}}}, "ground_state": {"method": "r²SCAN+rVV10", "program": "dft", "energy_above_hull_meV_per_atom": 0, "magnetic_order": "none"}, "run_times": {"this_property": ["The learned potential PET-OMat, first guess at the structure, which DFT may not use (12 atoms): 13 s on 4 vCPUs (AMD EPYC).", "The learned potential PET-OMat, screening and relaxations of candidate slabs, 3 runs (at most 112 atoms): from 27 s (1 face) to 4.0 min (17 faces) on 16 vCPUs, summing to 4.9 min.", "r²SCAN+rVV10 relaxation in a fixed cell, 3 runs (cell with vacuum): from 37 s (24 atoms, 25 k-points, 6 steps) to 2.0 min (48 atoms, 16 k-points, 5 steps) on 16 vCPUs (Intel Xeon), summing to 3.4 min.", "r²SCAN+rVV10 single point, 6 runs: from 53 s (12 atoms, 704 k-points) to 96 s (12 atoms, 770 k-points) on 16 vCPUs (Intel Xeon), summing to 7.4 min.", "Together these used 4.2 vCPU-hours.", "These runs were for 3 cuts of its faces together."]}}